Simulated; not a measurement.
{"formula": "CaMg4Si2", "space_group": "P4_2/mnm", "property": "plasma frequency and Fermi velocity", "method": {"name": "r²SCAN", "program": "The DFT code and BoltzTraP2 26.3.1", "known_error": "In our tests on 28 metals, its plasma frequencies missed the measured ones by 13% in the median and were mostly too high, most of all in the magnets Fe and FeSn, at 1.7 and 2.6 times the measured."}, "notes": ["BoltzTraP2 interpolated the bands from 462 irreducible k-points. The sums over the Fermi surface are at 300 K, without spin–orbit coupling. The plasma frequency is Drude's, unscreened. All electrons are taken to have one mean free path λ, which isn't calculated. Correlations that make electrons heavier are left out."], "values": {"plasma_frequency_eV": 3.0, "rms_fermi_velocity_1e5_m_per_s": 4.71, "resistivity_times_mean_free_path_1e-16_ohm_m2": 27.9, "lowest_plasma_frequency_eV": 2.67, "highest_plasma_frequency_eV": 3.15, "resistivity_times_mean_free_path_along_best_axis_1e-16_ohm_m2": 26.2, "resistivity_times_mean_free_path_along_worst_axis_1e-16_ohm_m2": 32.2}, "structure": {"cell": {"a": 8.43, "c": 4.258}, "sites": [["Ca", "2a", 0, 0, 0], ["Mg", "8i", 0.1646, 0.5907, 0], ["Si", "4f", 0.2925, 0.2925, 0]], "relaxed_in": "r²SCAN", "starting_structure": "a calculated one from the Alexandria database"}, "ground_state": {"method": "r²SCAN", "program": "dft", "energy_above_hull_meV_per_atom": 66, "magnetic_order": "none"}, "notes_on_the_results": {"notes": ["The plasma frequency is 3.15 eV in the ab plane and 2.67 along c, with a root mean square of 3.00. On their own k-mesh, these sums have 0.34 states per eV and atom at the Fermi level.", "The resistivity times λ is 26.2 × 10⁻¹⁶ Ω m² in the ab plane and 32.2 along c, with a harmonic mean of 27.9."]}, "run_times": {"this_property": ["r²SCAN single point with band energies, 7 runs (14 atoms, 160 k-points): from 8 s (bands at 90 k-points) to 39 s (bands at 320 k-points) on 16 vCPUs, summing to 2.2 min.", "BoltzTraP2, band interpolation and Boltzmann transport, 4 runs (14 atoms, 6 bands): from 4 s (36 irreducible k-points) to 6 s (90 irreducible k-points) on 4 vCPUs, summing to 19 s.", "Together these used 36 vCPU-minutes."]}}